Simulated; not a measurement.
{"formula": "La10C4I15", "space_group": "P-1", "property": "relaxed structure and formation energy", "method": {"name": "r²SCAN+rVV10", "program": "our DFT code"}, "notes": ["A learned potential took the relaxation's first steps, and DFT finished it. No distortion of lower symmetry was looked for, except any that an order of spins or orbitals brings, so the crystal may be unstable against one.", "The values with spin–orbit coupling rest on a further run, with no atom moved. All the others leave it out. In our tests on six compounds, our DFT code and VASP differed by 0.01 eV per atom on average in the coupling's effect on the formation energy.", "The hull is built from a list of measured and predicted phases of these elements, in the same method. Most of those were relaxed by a learned potential and then loosely by DFT, which in a few left the potential's cell as it was.", "The states at the Fermi level are averaged over about 0.1 eV.", "A label such as La1 counts that element's sites, in the structure's order.", "The formation energy is relative to double hcp La, graphite and solid I₂.", "Our list of phases has no other structure of this formula, so none was compared."], "structure": {"cell": {"a": 9.797, "b": 10.698, "c": 11.787, "alpha": 93.65, "beta": 114.47, "gamma": 109.3}, "sites": [["La", "2i", 0.2183, 0.612, 0.7389], ["La", "2i", 0.292, 0.9315, 0.9552], ["La", "2i", 0.3427, 0.249, 0.1665], ["La", "2i", 0.4013, 0.9613, 0.6551], ["La", "2i", 0.4702, 0.3143, 0.8938], ["C", "2i", 0.4522, 0.861, 0.8328], ["C", "2i", 0.4818, 0.7987, 0.937], ["I", "1a", 0, 0, 0], ["I", "2i", 0.0629, 0.3383, 0.2242], ["I", "2i", 0.1012, 0.688, 0.4607], ["I", "2i", 0.1421, 0.0533, 0.6998], ["I", "2i", 0.2009, 0.4049, 0.9363], ["I", "2i", 0.2795, 0.7626, 0.1797], ["I", "2i", 0.3559, 0.1306, 0.4152], ["I", "2i", 0.4024, 0.4644, 0.639]], "relaxed_in": "r²SCAN+rVV10", "before_relaxation": {"source": "a calculated one from the Materials Project", "space_group": "P-1", "cell": {"a": 9.898, "b": 10.831, "c": 11.906, "alpha": 93.69, "beta": 114.41, "gamma": 109.31}, "sites": [["La", "2i", 0.2203, 0.6145, 0.7411], ["La", "2i", 0.2943, 0.9326, 0.9555], ["La", "2i", 0.3432, 0.2461, 0.1656], ["La", "2i", 0.4014, 0.9593, 0.6568], ["La", "2i", 0.4715, 0.3122, 0.8961], ["C", "2i", 0.4522, 0.8612, 0.8331], ["C", "2i", 0.4817, 0.7996, 0.9367], ["I", "1a", 0, 0, 0], ["I", "2i", 0.0579, 0.3336, 0.2221], ["I", "2i", 0.103, 0.6867, 0.4644], ["I", "2i", 0.1479, 0.0546, 0.7022], ["I", "2i", 0.2061, 0.4058, 0.937], ["I", "2i", 0.2831, 0.766, 0.1785], ["I", "2i", 0.3587, 0.1305, 0.4154], ["I", "2i", 0.4056, 0.4677, 0.6455]]}}, "values": {"formation_energy_eV_per_atom": -1.485, "energy_above_hull_meV_per_atom": 0, "cohesive_energy_eV_per_atom": 4.76, "band_gap_eV": 0.0, "states_at_fermi_level_per_eV_per_atom": 0.19, "unenhanced_sommerfeld_coefficient_mJ_per_K2_per_mol_of_atoms": 0.44, "density_g_per_cm3": 5.38, "volume_Å3_per_atom": 35.58, "magnetic_order": "none", "formation_energy_with_spin_orbit_eV_per_atom": -1.473, "band_gap_with_spin_orbit_eV": 0.0, "states_at_fermi_level_with_spin_orbit_per_eV_per_atom": 0.19, "dimensions_of_bonding": 3, "is_polar": false, "nearest_neighbours_Å": {"C–C": 1.4, "La–C": 2.36, "La–I": 3.16}, "neighbours": {"La1": "2 C at 2.66 and 2.67 Å (31° apart), 5 I at 3.16 to 3.45 Å and 2 La at 3.68 and 3.80 Å", "La2": "4 C at 2.75 to 2.81 Å, 4 I (2 at 3.32, 1 at 3.37 and 1 at 3.40 Å) and 3 La (1 at 3.49, 1 at 3.80 and 1 at 3.84 Å)", "La3": "2 C at 2.64 Å (31° apart), 5 I at 3.19 to 3.48 Å and 4 La at 3.68 to 3.97 Å", "La4 and La5": "1 C at 2.36 Å and 5 I at 3.21 to 3.42 Å [LaCI₅ octahedron, uneven bonds, angles 81 to 99°]", "C1 and C2": "1 C at 1.40 Å and 5 La at 2.36 to 2.81 Å", "I1 and I5": "4 La at 3.19 to 3.40 Å", "I2": "3 La (1 at 3.16, 1 at 3.37 and 1 at 3.48 Å)", "I3, I7 and I8": "3 La at 3.19 to 3.45 Å", "I4 and I6": "3 La at 3.22 to 3.32 Å"}, "lowest_mixture_of_other_formulas": [{"formula": "La7C3I10", "space_group": "P-1", "share_of_atoms": 0.69, "formation_energy_eV_per_atom": -1.459, "structure_is_from": "the Materials Project"}, {"formula": "La3CI5", "space_group": "P-1", "share_of_atoms": 0.31, "formation_energy_eV_per_atom": -1.53, "structure_is_from": "the Materials Project"}], "energy_above_that_mixture_meV_per_atom": -4}, "notes_on_the_results": {"notes": ["Through its 1 to 4 C and 4 to 5 I, each La shares faces with 0 to 3 La, edges with 5 to 8 La, and corners with 0 to 4 La.", "No lower state came from starting with parallel spins. The relaxation ended with a net 0.34 μB in its cell of 29 atoms, which counts as only a trace, so the final run had no spin."], "on_the_method": {"known_error": "On compounds with a large volume per atom in our tests, it missed measured formation enthalpies by 0.06 eV per atom and volumes by 1.7% on average. Its competing phases and elements may have used any of our builds. Put on one zero, their energies agreed within 0.13 meV per atom in nine of ten, but about one magnetic run in fifty ended in another state."}}, "run_times": {"relaxation_and_ground_state": ["The learned potential PET-MAD, first guess at the structure, which DFT may not use (29 atoms): 13 s on 4 vCPUs (AMD EPYC).", "Our DFT code, r²SCAN+rVV10 single point, 4 runs (29 atoms): from 14 s (3×3×3 k-mesh, light settings) to 31 s (3×3×3 k-mesh, spin-polarised, light settings) on 16 vCPUs, summing to 1.7 min.", "Our DFT code, r²SCAN+rVV10 relaxation, 2 runs (29 atoms): 1.8 min (100 k-points, 5 steps) and 7.4 min (48 k-points, spin-polarised, 7 steps) on 16 vCPUs (AMD EPYC).", "Our DFT code, r²SCAN+rVV10 single point with band energies (29 atoms, 48 k-points, bands at 154 k-points): 2.3 min on 16 vCPUs (AMD EPYC).", "Our DFT code, r²SCAN+rVV10 single point with density of states (29 atoms, 3×3×3 k-mesh, 6×6×6 k-mesh for the density of states): 79 s on 16 vCPUs (AMD EPYC).", "Our DFT code, r²SCAN+rVV10+SOC single point with density of states (29 atoms, 3×3×3 k-mesh, 6×6×6 k-mesh for the density of states): 4.8 min on 16 vCPUs (AMD EPYC).", "Together these used 5.2 vCPU-hours."]}}